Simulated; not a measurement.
{"formula": "AgBiGe2O6", "space_group": "C2/c", "property": "relaxed structure and formation energy", "method": {"name": "r²SCAN", "program": "dft", "known_error": "On oxides and halides in our tests, it missed measured formation enthalpies by 0.07 eV per atom and volumes by 1% on average. Its competing phases and elements may have used one too. Put on one zero, their energies agreed within 0.13 meV per atom in nine of ten, but about one magnetic run in fifty ended in another state."}, "notes": ["A learned potential took the relaxation's first steps, and DFT finished it. No distortion of lower symmetry was looked for, except any that an order of spins or orbitals brings, so the crystal may be unstable against one.", "The values with spin–orbit coupling rest on a further run, with no atom moved. All the others leave it out. In our tests on four compounds of Pb, formation energies lay 0.12 eV per atom below measured enthalpies on average without the coupling, and 0.03 below with it.", "The hull is built from a list of measured and predicted phases of these elements, in the same method. Most of those were relaxed by a learned potential and then loosely by DFT, which in a few left the potential's cell as it was.", "In our tests the cohesive energies of 22 transition metals missed by 0.4 eV per atom on average, and a compound carries its elements' errors in proportion.", "Without spin–orbit coupling, which lowers free atoms of Tl, Pb, Bi and Po, the cohesive energy is too high.", "A label such as O1 counts that element's sites, in the structure's order.", "Our list of phases has no other structure of this formula, so none was compared.", "r²SCAN puts Cu's and Ag's filled d levels too high, so such a compound's gap is typically 0.8 to 1.5 eV too narrow, and can close.", "With spin–orbit coupling a gap in r²SCAN is usually too narrow, so it needn't be nearer the real one than the gap without."], "structure": {"cell": {"a": 10.619, "b": 10.027, "c": 5.637, "beta": 106.53}, "sites": [["Ag", "4e", 0, 0.1983, 0.25], ["Bi", "4e", 0, 0.6199, 0.25], ["Ge", "8f", 0.2042, 0.0792, 0.7424], ["O", "8f", 0.1245, 0.4302, 0.1581], ["O", "8f", 0.1372, 0.2335, 0.6386], ["O", "8f", 0.1418, 0.0345, 0.9934]], "relaxed_in": "r²SCAN", "before_relaxation": {"source": "a calculated one from the Alexandria database", "space_group": "C2/c", "cell": {"a": 10.779, "b": 10.137, "c": 5.734, "beta": 107.08}, "sites": [["Ag", "4e", 0, 0.2001, 0.25], ["Bi", "4e", 0, 0.6195, 0.25], ["Ge", "8f", 0.2044, 0.0784, 0.744], ["O", "8f", 0.1239, 0.4319, 0.1551], ["O", "8f", 0.1357, 0.2324, 0.6392], ["O", "8f", 0.1427, 0.0351, 0.9943]]}}, "values": {"formation_energy_eV_per_atom": -1.407, "energy_above_hull_meV_per_atom": 61, "cohesive_energy_eV_per_atom": 4.4, "band_gap_eV": 2.82, "gap_is_direct": false, "least_direct_gap_eV": 2.94, "density_g_per_cm3": 6.44, "volume_Å3_per_atom": 14.39, "magnetic_order": "none", "formation_energy_with_spin_orbit_eV_per_atom": -1.352, "band_gap_with_spin_orbit_eV": 2.49, "least_direct_gap_with_spin_orbit_eV": 2.68, "dimensions_of_bonding": 3, "is_polar": false, "nearest_neighbours_Å": {"Ge–O": 1.73, "Bi–O": 2.28, "Ag–O": 2.29}, "neighbours": {"Ag": "8 O (2 at 2.29 and 6 at 2.80 to 2.90 Å, the nearest two 162° apart)", "Bi": "6 O (2 at 2.28, 2 at 2.36 and 2 at 2.45 Å) [BiO₆ octahedron, angles 78 to 100°]", "Ge": "4 O (1 at 1.73, 1 at 1.75 and 2 at 1.78 Å) [GeO₄ tetrahedron, angles 106 to 116°]", "O1": "1 Ge at 1.75 Å, 2 Bi at 2.36 and 2.45 Å and 1 Ag at 2.80 Å", "O2": "1 Ge at 1.73 Å, 1 Bi at 2.28 Å and 1 Ag at 2.29 Å", "O3": "2 Ge at 1.78 Å (130° apart) and 2 Ag at 2.88 and 2.90 Å"}, "shortest_distances_of_other_pairs_Å": {"Ag–Ge": 3.23, "Ge–Ge": 3.24, "Ag–Bi": 3.36, "Bi–Ge": 3.62, "Bi–Bi": 3.7}, "lowest_mixture_of_other_formulas": [{"formula": "Bi4Ge3O12", "space_group": "I-43d", "share_of_atoms": 0.475, "formation_energy_eV_per_atom": -1.602, "structure_is_from": "the Materials Project"}, {"formula": "GeO2", "space_group": "P4_2/mnm", "share_of_atoms": 0.3, "formation_energy_eV_per_atom": -1.818, "structure_is_from": "the Materials Project"}, {"formula": "Ag4GeO4", "space_group": "P4_2/n", "share_of_atoms": 0.225, "formation_energy_eV_per_atom": -0.717, "structure_is_by_analogy": true}], "energy_above_that_mixture_meV_per_atom": 61}, "notes_on_the_results": {"notes": ["Through its 8 O, Ag shares edges with 2 Ag, 3 Bi and 4 Ge, and corners with 4 Ge. Through its 6 O, Bi shares edges with 3 Ag and 2 Bi, and corners with 6 Ge. Through its 4 O, Ge shares edges with 2 Ag, and corners with 2 Ag, 3 Bi and 2 Ge (Ge–O–Ge 130°).", "The formation energy is relative to fcc Ag, rhombohedral Bi, diamond Ge and O₂ molecules.", "The Ag₄GeO₄ in the mixture lies 17 meV per atom below a measured form, which is in space group P-1 (COD 8103406).", "No moments survive from a start with parallel spins.", "The band gap is indirect, from Γ to a point near k = (0.63, 0, −0.05). The least direct gap lies at a point near k = (0.42, 0, −0.04). Here k is in the reciprocal axes of the conventional cell."]}, "run_times": {"relaxation_and_ground_state": ["The learned potential PET-MAD, first guess at the structure, which DFT may not use (20 atoms): 15 s on 4 vCPUs (AMD EPYC).", "r²SCAN single point, 2 runs (20 atoms): 14 s (24 k-points) and 22 s (36 k-points, spin-polarised) on 4 vCPUs (AMD EPYC).", "r²SCAN single point (20 atoms, 144 k-points): 12 s on 16 vCPUs (AMD EPYC).", "r²SCAN relaxation (20 atoms, 36 k-points, 9 steps): 14 s on 16 vCPUs (AMD EPYC).", "r²SCAN single point with band energies (20 atoms, 36 k-points, bands at 91 k-points): 13 s on 16 vCPUs (AMD EPYC).", "r²SCAN single point with band energies (20 atoms, 36 k-points, bands at 22 k-points): 24 s on 4 vCPUs (AMD EPYC).", "r²SCAN+SOC single point with band energies, 2 runs (20 atoms, 24 k-points): 17 s (bands at 12 k-points) and 18 s (with a search for the band edges over many further k-points) on 16 vCPUs (AMD EPYC).", "Together these used 25 vCPU-minutes."]}}